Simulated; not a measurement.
{"formula": "BaSi4O9", "space_group": "P321", "property": "point defect", "of": {"defect": "interstitial Si"}, "method": {"name": "r²SCAN supercell at one k-point, searched from several starting structures in PBEsol, relaxed in VASP, given its energies by single points in our DFT code, corrected for its size, and set against HSE06's band edges", "program": "VASP 6.6.1 for the supercells' structures, with our DFT code for their energies, our DFT code for the band edges and the permittivity, and pydefect 0.10.1 for the correction", "known_error": "This sort of defect wasn't checked systematically, but donors' levels deeper than 0.1 eV were 0.4 eV from measured ones on average, and anion vacancies' 0.6 eV; formation energies were 0.5 eV off for Schottky and Frenkel pairs, nearly all in halides, and a like calculation of neutral oxygen vacancies was 0.8 eV off. All those tests but the oxygen vacancies' had VASP's energies for the supercells, and not our DFT code's. The cells weren't relaxed again in our DFT code, which would usually change the energies only slightly. A capture's relaxation and emission peak are more sensitive to that."}, "notes": ["Charges from +4 to −2 were calculated, in a supercell of 126 atoms whose images lie 11.3 Å apart. There, at one mean-value k-point, away from Γ, VASP relaxed 26 defect structures with PBEsol, and then, with r²SCAN, the best at each charge that the defect held. A relaxation stops, often at its first step in the second functional, once it is predicted to gain under 4 meV more in the first or 8 meV in the second, and that gain is counted. One that runs out of steps may have up to 50 meV left. The size correction (after Kumagai and Oba) uses a static permittivity of 8.3 to 9.2 by axis.", "The remaining notes are on the crystal's structure and ground state.", "The measured crystal that matches it was made under high pressure, and may be only metastable at normal pressure.", "A real form can lie above another if it is made at high pressure or temperature. DFT can also misrank two forms, as r²SCAN puts rutile above anatase, and hcp Co above bcc.", "The gap in r²SCAN is typically 20 to 30% too narrow, by our tests."], "values": {"host_band_gap_eV": 6.45, "stable_charges": [4, 3, 2, 0, -1, -2], "transition_levels": [{"charges": "+4/+3", "above_valence_band_eV": 3.94, "below_conduction_band_eV": 2.51}, {"charges": "+3/+2", "above_valence_band_eV": 4.06, "below_conduction_band_eV": 2.39}, {"charges": "+2/0", "above_valence_band_eV": 4.34, "below_conduction_band_eV": 2.11}, {"charges": "0/-1", "above_valence_band_eV": 4.91, "below_conduction_band_eV": 1.54}, {"charges": "-1/-2", "above_valence_band_eV": 5.35, "below_conduction_band_eV": 1.1}], "formation_energy_with_fermi_level_at_valence_band_top_eV": {"+4": -10.48, "+3": -6.54, "+2": -2.48, "+1": 2.15, "0": 6.21, "-1": 11.12, "-2": 16.47}, "formation_energy_with_fermi_level_in_mid_gap_eV": 2.43, "growth_for_these_energies": {"favours_the_defect": "most", "chemical_potentials_from_elements_at_0_K_eV": {"Si": 0.0}, "in_equilibrium_with": ["the phases into which the crystal would decompose, in its place", "elemental Si"]}, "opposite_growth": {"chemical_potentials_from_elements_at_0_K_eV": {"Si": -6.86}, "in_equilibrium_with": ["the phases into which the crystal would decompose, in its place", "O₂ gas at 1000 K and 1 bar", "solid SiO₂ from the Materials Project"], "adds_to_formation_energy_eV": 6.86}, "unpaired_electrons": {"+4": 0, "+3": 1, "+2": 0, "0": 0, "-1": 1, "-2": 0}, "capture_of_a_carrier": {"charge_before": 3, "captures": "hole", "zero_phonon_line_eV": 3.94, "relaxation_energy_eV": 2.57, "mean_phonon_energy_meV": 62, "huang_rhys_factor": 41.7, "classical_barrier_to_nonradiative_capture_eV": 0.18, "emission_peak_if_radiative_eV": 1.37, "emission_width_at_300_K_eV": 1.03}}, "structure": {"cell": {"a": 11.266, "c": 4.487}, "sites": [["Ba", "3e", 0.3343, 0, 0], ["Si", "1a", 0, 0, 0], ["Si", "2d", "1/3", "2/3", 0.9032], ["Si", "3f", 0.8188, 0, 0.5], ["Si", "6g", 0.1477, 0.6649, 0.4125], ["O", "3f", 0.5289, 0, 0.5], ["O", "6g", 0.0713, 0.1491, 0.7657], ["O", "6g", 0.1114, 0.7863, 0.33], ["O", "6g", 0.186, 0.6018, 0.1308], ["O", "6g", 0.2586, 0.7406, 0.6759]], "relaxed_in": "r²SCAN", "starting_structure": "a measured one from the Crystallography Open Database"}, "ground_state": {"method": "r²SCAN", "program": "our DFT code", "energy_above_hull_meV_per_atom": 30, "magnetic_order": "none"}, "notes_on_the_results": {"notes": ["Aligned by the mean electrostatic potential, HSE06's valence-band top lies 0.86 eV below r²SCAN's, and its conduction-band bottom 0.31 eV above r²SCAN's, whose gap is 5.29 eV with the supercell's settings. Unless it is said below, a deep level stays put while those edges move, so its depth changes by that edge's shift.", "The formation energies and levels are from single points in our DFT code with r²SCAN, at the same k-point, on the structures that VASP relaxed: the perfect cell's and the defect's at charges of +4, +3, +2, +1, 0, −1 and −2. The elements' energies are our DFT code's too, as the chemical potentials are. The structures, the spins, the orbitals that decide which states count and the relaxation that follows a capture are VASP's. So are r²SCAN's own gap and band edges above, and the energy by which the perfect crystal traps a carrier, which therefore compares only roughly with the energies here.", "The level (+2/0) takes more than one electron at once (negative U), and there the charge +1 lies 0.28 eV higher.", "At a charge of +2, it has 4 O at 1.85 to 2.00 Å. At a charge of +3, with one unpaired electron and 83% of the atoms' spin on one Si and two O, it has 4 O at 1.73 to 1.77 Å, and 2 Si atoms have moved 0.8 Å away from it. At a charge of +4, it has 4 O at 1.59 to 1.66 Å, and 2 Si atoms have moved 0.9 Å away from it. At a charge of 0, it has 2 O at 1.75 to 2.08 Å, and one O atom has moved 0.9 Å away from it. At a charge of −1, with one unpaired electron and 51% of the atoms' spin on one Si, it has 1 O at 1.80 Å, and 2 O atoms have moved 0.7 to 0.9 Å away from it.", "These energies put the crystal 30 meV per atom above its competing phases of other formulas, which is within the functional's error, so it is taken as level with them, which narrows the chemical potentials' range or fixes them.", "At a charge of +3 the defect can capture a hole from the valence-band top, which frees 3.94 eV. The atoms then move, by 3.4 amu^½ Å in mass-weighted distance, and give 2.57 eV to phonons, so the emission peaks at 1.37 eV. Of that relaxation, 0.32 eV is the correction for the cell's size, mostly for the ions' polarisation beyond it. The motion and its forces are only those within the cell. By the forces that set off that motion, the phonons' mean energy is 62 meV, and so the Huang–Rhys factor is 42. That makes the band 0.94 eV wide at half its height in the cold, and 1.03 eV at 300 K. The two states' parabolas cross 0.18 eV up, which is the classical barrier to capture without light. Any error in HSE06's gap passes into these energies. Stiff modes rule the phonons' mean energy, so the Huang–Rhys factor is a lower bound. The hole is taken from its band's edge, though by this method it first traps itself in this crystal, by 0.83 eV, which would lower the zero-phonon line by as much. In our tests in GaN, this method's emission peaks were 0.15 to 0.9 eV too low.", "O₂ is taken as no richer than at 1000 K and 1 bar, and all else is at 0 K. With the Fermi level less than 2.62 eV above the valence-band top its energy is below zero, so it would form until it had pushed the Fermi level back.", "The size correction reaches 3.1 eV, so the energy at a charge of +4 and +3 is less sure. The charge +3 is stable by only 0.06 eV, which is within this method's error, so it may not be stable at all. Its structure at a charge of −2 isn't described here, and may differ by bonds that are broken or made. Each charge's spin was chosen at a k-point that splits degenerate levels, and in PBEsol unless another came close there, so a higher one may be the true one. Only its likeliest places were calculated, so a lower one may have been missed. Only the nearest neighbours are listed, so longer bonds may be left out. HSE06 often makes so wide a gap too narrow, by a few tenths of an eV or, in the widest, by over 2 eV, so levels may lie further from one edge or both than is given, and one just inside the true gap may be missed. The edges' error also passes into the formation energies of charged states, and of those with a shallow or localised carrier.", "The remaining notes are on the crystal's structure and ground state.", "The crystal's relaxation began in space group P3 with 42 atoms in the primitive cell, and ended within 0.03 Å of the higher symmetry of space group P321.", "Another structure of this formula, one from the Materials Project in space group P-6c2, lies 21 meV per atom below the crystal."]}, "run_times": {"this_property": ["Our DFT code, r²SCAN single point, 9 runs: from 53 s (127 atoms, 1 k-point, charged cell) to 2.3 min (127 atoms, 1 k-point, spin-polarised, charged cell) on 4 vCPUs, summing to 13 min.", "Our DFT code, HSE06 single point with band energies (42 atoms, 20 k-points, bands at 1 k-point): 3.0 min on 16 vCPUs (AMD EPYC).", "Our DFT code, r²SCAN single point with band energies (42 atoms, 45 k-points, bands at 4 k-points): 14 s on 16 vCPUs (AMD EPYC).", "Our DFT code, r²SCAN DFPT Γ-point phonons, permittivity and Born charges with their ground state (42 atoms, 20 k-points, further k-points of its own for the field's response): 2.5 min on 16 vCPUs (AMD EPYC).", "pydefect, finite-size charge corrections, 29 runs: 2 to 4 s each on 4 vCPUs, summing to 84 s.", "Its runs, timed or not, include those on the perfect crystal, and any on an element, but not those behind its hull of competing phases."]}}